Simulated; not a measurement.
{"formula": "V2CoPt2", "space_group": "C2/m", "property": "Bader charges", "method": {"name": "r²SCAN, with Bader's analysis of the density", "program": "our DFT code", "known_error": "In our tests on over 100 crystals, our DFT code's and VASP's mean charges of an element differed by 0.01 e in the median, and by about 0.3 e at most, in perchlorates, where our DFT code's match a calculation with all the electrons."}, "notes": ["A Bader charge is not an oxidation state: in a salt it's usually smaller, and in an alloy it also counts how the atoms share the space.", "Our own script averages the atoms' charges, and gives any maximum of the density on a bond between two like atoms of a non-metal or metalloid to those atoms.", "Electrons between the atoms, as in an electride, count as an atom's unless the density has a maximum there.", "The values leave out spin–orbit coupling.", "The remaining notes are on the crystal's structure and ground state.", "r²SCAN puts the magnetic metals Cr, Fe and Co too low in energy beside many of their compounds, so one that has been made can seem unstable, most of all where that element is among its competing phases.", "r²SCAN can give a metal moments that are too large, or that the real one lacks, and can choose the wrong order."], "caution": "The crystal's structure or ground state is in some doubt; see the notes after the results.", "structure": {"cell": {"a": 8.532, "b": 3.799, "c": 5.934, "beta": 134.48}, "sites": [["V", "4i", 0.4121, 0, 0.6225], ["Co", "2a", 0, 0, 0], ["Pt", "4i", 0.2045, 0, 0.7949]], "relaxed_in": "r²SCAN", "starting_structure": "a calculated one from the Alexandria database"}, "values": {"mean_charges_e": {"V": 1.17, "Co": 0.01, "Pt": -1.17}, "mean_basin_volumes_Å3": {"V": 9.7, "Co": 11.9, "Pt": 18.7}}, "ground_state": {"method": "r²SCAN", "program": "our DFT code", "energy_above_hull_meV_per_atom": 116, "magnetic_order": "antiferromagnetic"}, "notes_on_the_results": {"notes": ["The remaining notes are on the crystal's structure and ground state.", "In its magnetic order, a distortion strains the crystal by up to 0.3% and shifts atoms by up to 0.02 Å, which is averaged out in the structure that is given."]}, "run_times": {"this_property": ["Our DFT code, r²SCAN single point with Bader charges (10 atoms, 672 k-points, spin-polarised): 68 s on 16 vCPUs (AMD EPYC)."]}}